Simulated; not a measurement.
{"material": "amorphous SiO₂/largely crystalline HfO₂ with an oxide layer of 50% Ce and 50% Ga", "family": "dipole layers between amorphous silica and largely crystalline hafnia", "design": {"dopant": "Ce", "codopant": "Ga", "share": 50}, "added_cations_1e14_per_cm2": {"Ce": 3.63, "Ga": 3.63}, "method": "Learned potentials made this structure. NEP89 quenched the two films, and PET-MAD relaxed them, and then, with every mass set to 25 u, melted the middle of the stack at 5000 K, held it at 3200 K for 4.5 ps, cooled it to 1400 K in 9 ps and then to 100 K, and relaxed it. r²SCAN at 500 eV (PAW, Γ point, dipole correction) then relaxed it for up to 12 steps, towards 0.12 eV/Å. Atoms tagged 0 stayed where the potentials put them, and those tagged 2 moved as one body. The undoped stacks' and crystalline oxides' values were calculated beforehand in the DFT code, with the same PAW files. A threshold shift is the vacuum step of a blank, which is the same stack with a layer of HfO₂, less this stack's.", "check_against_measurements": "This method missed its check: for six elements, differences between mean shifts were 0.32 V off, where 0.25 was allowed and predicting no change gives 0.44. That supports a large change's direction, and not its size. The other quantities are unchecked. No measured shift was compared for Ce. No measured shift was compared for Ga.", "limits": "There is no silicon channel, gate metal or fixed charge, and the layer was put at the interface by hand. The potentials have no explicit long-range electrostatics. PET-MAD's energies favour large dipoles more than r²SCAN's do, so it probably exaggerates differences between layers. The slab's free faces can set its gap. The melt's height is fixed by an assumed volume for each oxide, which the added thickness mostly repeats.", "note": "This is one small glass. Its step scatters from glass to glass by 0.6 to 1.2 V, depending on the layer, so only the mean of many is a prediction. A state's shares are as the DFT code divides it among the atoms, and another division would give other shares.", "zero_of_the_shifts": "The blank only adds HfO₂ to HfO₂, which should shift nothing, yet its vacuum step lies 0.26 ± 0.05 V from that of the stack with no layer, for an unknown cause. So the zero of these shifts is unsure by about that much, and those from the blank were mostly more negative than the measured ones. This layer's mean shift is negative from the blank and positive from the stack with no layer, so the calculation doesn't show which way it moves a threshold.", "threshold_shift_of_all_cells_V": {"mean": -0.253, "standard_error": 0.059, "cells": 126, "mean_from_the_stack_with_no_layer": 0.024}, "r2SCAN": {"vacuum_step_hafnia_less_silica_eV": -1.024, "slab_gap_eV": 0.848, "highest_filled_state_shares": {"O": 0.95, "Si": 0.0, "Hf": 0.04, "Ga": 0.0, "Ce": 0.0}, "lowest_empty_state_shares": {"O": 0.03, "Si": 0.0, "Hf": 0.0, "Ga": 0.0, "Ce": 0.96}, "threshold_shift_V": -0.391, "largest_force_left_eV_per_angstrom": 0.123, "dopants": {"Ce": {"effective_coordination_number": 4.12, "oxygen_bond_angstrom": 2.187, "share_of_its_oxygens_on_Si": 0.11, "share_of_its_oxygens_on_Hf": 0.84}, "Ga": {"effective_coordination_number": 4.31, "oxygen_bond_angstrom": 1.888, "share_of_its_oxygens_on_Si": 0.33, "share_of_its_oxygens_on_Hf": 0.67}}, "Si_O_Si_bridges": 43, "oxygens_on_one_Si": 10, "O_O_bonds": 0}, "structure_from_the_learned_potentials": {"cell_angstrom": [10.5, 10.5, 29.0], "elements": "O O O O O Si Si O Si Si Si O Si Si O O O Si O Si Si O O Si Si Si O O O O O Si O O O O O O O O Si O O O Si O O O O O O O O Si O O O Si Si O Si Si Si O Si O Si O O O O O Hf O O O Hf O Hf O O O O O O O Hf O O O Hf Hf O O O O Hf O O O O O O Hf Hf O Hf O Hf O O Hf O O Hf Hf O O Hf O Hf O Hf O Hf O Hf O O Hf O Hf O O Hf O O O O O O O Hf Hf O O Ga O Ce Ga O Ce Ce O O O O O Ce O O Ga O O Ga O", "tags": "1010110000001111001011010011000100110011101000010101110010110100101101102112222212121122122122212121111111122221112221122112111222121212212112111111111111111111111111", "positions_angstrom": [[9.785, 7.413, 10.635], [6.463, 9.793, 5.308], [8.405, 5.858, 12.297], [7.145, 3.904, 5.689], [9.702, 1.13, 15.484], [9.249, 0.811, 9.025], [5.062, 9.721, 6.146], [4.737, 3.018, 6.232], [2.286, 0.317, 6.226], [1.471, 7.931, 7.495], [6.609, 5.971, 8.582], [3.157, 4.156, 7.962], [2.223, 5.825, 11.842], [9.659, 5.946, 11.297], [1.205, 8.154, 9.062], [2.643, 4.595, 12.842], [5.326, 6.929, 8.207], [5.747, 4.28, 6.424], [2.856, 7.203, 12.37], [3.699, 2.698, 7.422], [0.171, 8.697, 10.167], [5.196, 3.007, 14.289], [3.79, 0.089, 5.59], [10.065, 10.127, 15.98], [8.681, 3.822, 6.257], [6.807, 9.943, 8.576], [9.713, 9.935, 9.743], [4.49, 9.012, 11.353], [4.597, 8.189, 6.037], [6.177, 4.528, 7.975], [0.676, 4.201, 8.601], [3.745, 1.944, 10.218], [8.748, 3.639, 7.877], [8.982, 10.395, 5.369], [0.567, 5.619, 12.111], [6.847, 5.828, 10.137], [1.889, 9.407, 6.938], [8.011, 6.479, 7.861], [9.727, 2.171, 9.787], [7.621, 0.812, 8.957], [2.174, 4.305, 9.239], [4.516, 2.015, 8.641], [2.778, 0.7, 10.776], [9.978, 0.842, 7.586], [9.97, 1.032, 5.97], [5.452, 10.163, 7.686], [8.366, 7.775, 5.546], [2.551, 3.062, 10.18], [2.732, 6.909, 7.243], [1.071, 9.238, 11.364], [0.962, 0.732, 5.362], [2.694, 9.886, 13.108], [4.868, 2.227, 11.311], [3.663, 8.601, 12.691], [9.45, 2.54, 5.61], [2.49, 1.681, 7.1], [6.469, 7.489, 12.038], [7.912, 9.303, 5.887], [6.117, 8.952, 11.454], [6.63, 9.105, 9.925], [9.066, 6.73, 6.601], [6.856, 5.972, 11.754], [4.341, 6.862, 6.898], [4.889, 5.607, 5.992], [1.737, 0.118, 11.929], [9.337, 5.275, 5.919], [9.747, 3.667, 9.139], [6.75, 10.014, 12.51], [0.046, 7.358, 6.931], [2.392, 5.599, 10.238], [9.384, 4.748, 10.264], [7.828, 9.237, 7.521], [9.644, 9.409, 22.152], [0.636, 6.249, 14.69], [7.953, 8.081, 18.441], [0.257, 0.659, 21.872], [6.976, 7.659, 23.242], [5.824, 2.409, 23.682], [4.385, 2.407, 22.162], [3.016, 9.401, 23.624], [9.615, 9.443, 20.066], [0.572, 5.91, 23.688], [9.79, 2.448, 20.105], [5.825, 5.912, 23.682], [4.2, 3.248, 17.113], [1.87, 10.492, 19.42], [6.976, 4.16, 23.248], [3.015, 5.904, 23.636], [4.573, 9.399, 19.989], [0.258, 4.158, 21.875], [9.641, 2.41, 22.154], [3.404, 7.719, 19.377], [2.979, 0.658, 21.677], [5.505, 4.157, 21.866], [3.016, 2.4, 23.641], [3.014, 7.901, 15.6], [9.643, 5.91, 22.15], [7.991, 5.731, 15.791], [0.572, 2.407, 23.692], [3.741, 9.202, 17.63], [1.521, 7.577, 18.868], [2.82, 1.041, 17.079], [0.757, 2.302, 18.134], [3.713, 0.546, 18.936], [5.664, 1.809, 16.156], [6.249, 8.258, 16.087], [0.824, 4.374, 14.158], [5.506, 7.656, 21.856], [4.387, 5.905, 22.161], [2.982, 7.645, 21.676], [8.263, 2.413, 23.62], [10.013, 7.657, 19.13], [3.999, 6.524, 17.763], [4.126, 5.974, 20.103], [1.724, 7.655, 23.261], [1.723, 4.154, 23.268], [8.232, 4.159, 21.663], [2.073, 4.477, 18.422], [2.138, 2.989, 16.758], [8.232, 0.663, 21.662], [6.973, 0.66, 23.245], [10.0, 5.862, 19.996], [8.824, 4.027, 16.078], [8.263, 9.41, 23.612], [4.151, 4.283, 18.941], [4.159, 2.428, 19.838], [0.057, 0.645, 19.164], [2.98, 4.147, 21.684], [0.573, 9.407, 23.689], [4.389, 9.406, 22.154], [9.107, 4.136, 18.149], [1.725, 0.655, 23.263], [2.824, 4.918, 15.565], [0.26, 7.66, 21.867], [0.228, 4.037, 19.282], [5.825, 9.409, 23.675], [8.264, 5.913, 23.614], [8.26, 0.866, 18.789], [8.234, 7.657, 21.66], [7.294, 2.884, 16.708], [9.998, 7.022, 17.251], [5.503, 0.659, 21.86], [8.125, 7.59, 16.432], [2.892, 9.942, 15.77], [0.999, 9.756, 15.359], [4.542, 0.378, 15.141], [4.612, 7.749, 16.554], [6.999, 0.787, 14.937], [7.15, 9.84, 19.476], [5.931, 3.07, 12.507], [10.204, 9.968, 17.589], [8.938, 1.308, 13.452], [7.44, 2.932, 19.085], [7.606, 2.373, 12.451], [5.879, 4.894, 12.402], [5.675, 0.868, 18.029], [0.421, 4.189, 16.231], [8.959, 9.063, 15.417], [1.593, 6.466, 16.5], [4.74, 8.54, 13.887], [0.534, 1.031, 12.497], [3.623, 3.851, 14.283], [9.504, 3.556, 14.163], [6.146, 4.406, 18.899], [5.942, 9.936, 14.217], [2.108, 2.723, 14.71]]}, "structure_after_r2SCAN": {"cell_angstrom": [10.5, 10.5, 29.0], "elements": "O O O O O Si Si O Si Si Si O Si Si O O O Si O Si Si O O Si Si Si O O O O O Si O O O O O O O O Si O O O Si O O O O O O O O Si O O O Si Si O Si Si Si O Si O Si O O O O O Hf O O O Hf O Hf O O O O O O O Hf O O O Hf Hf O O O O Hf O O O O O O Hf Hf O Hf O Hf O O Hf O O Hf Hf O O Hf O Hf O Hf O Hf O Hf O O Hf O Hf O O Hf O O O O O O O Hf Hf O O Ga O Ce Ga O Ce Ce O O O O O Ce O O Ga O O Ga O", "tags": "1010110000001111001011010011000100110011101000010101110010110100101101102112222212121122122122212121111111122221112221122112111222121212212112111111111111111111111111", "positions_angstrom": [[9.771, 7.468, 10.612], [6.463, 9.793, 5.308], [8.443, 5.906, 12.268], [7.145, 3.904, 5.689], [9.612, 1.548, 15.552], [9.238, 0.834, 9.017], [5.062, 9.721, 6.146], [4.737, 3.018, 6.232], [2.286, 0.317, 6.226], [1.471, 7.931, 7.495], [6.609, 5.971, 8.582], [3.157, 4.156, 7.962], [2.273, 5.916, 11.683], [9.669, 5.985, 11.234], [1.206, 8.191, 9.062], [2.765, 4.682, 12.619], [5.326, 6.929, 8.207], [5.747, 4.28, 6.424], [2.857, 7.299, 12.244], [3.699, 2.698, 7.422], [0.173, 8.744, 10.163], [5.322, 3.068, 14.142], [3.79, 0.089, 5.59], [10.156, 10.537, 15.831], [8.681, 3.822, 6.257], [6.807, 9.943, 8.576], [9.702, 9.97, 9.752], [4.578, 9.109, 11.437], [4.597, 8.189, 6.037], [6.177, 4.528, 7.975], [0.676, 4.201, 8.601], [3.747, 1.956, 10.186], [8.748, 3.639, 7.877], [8.982, 10.395, 5.369], [0.63, 5.636, 11.926], [6.864, 5.85, 10.129], [1.889, 9.407, 6.938], [8.011, 6.479, 7.861], [9.728, 2.187, 9.783], [7.61, 0.826, 8.939], [2.177, 4.314, 9.217], [4.516, 2.015, 8.641], [2.804, 0.687, 10.688], [9.978, 0.842, 7.586], [9.97, 1.032, 5.97], [5.452, 10.163, 7.686], [8.366, 7.775, 5.546], [2.555, 3.089, 10.181], [2.732, 6.909, 7.243], [1.062, 9.291, 11.371], [0.962, 0.732, 5.362], [2.75, 9.962, 13.068], [4.851, 2.225, 11.297], [3.684, 8.636, 12.698], [9.45, 2.54, 5.61], [2.49, 1.681, 7.1], [6.44, 7.47, 12.053], [7.912, 9.303, 5.887], [6.192, 8.952, 11.479], [6.665, 9.112, 9.939], [9.066, 6.73, 6.601], [6.892, 5.977, 11.738], [4.341, 6.862, 6.898], [4.889, 5.607, 5.992], [1.774, 0.175, 11.869], [9.337, 5.275, 5.919], [9.743, 3.678, 9.133], [6.896, 9.936, 12.558], [0.046, 7.358, 6.931], [2.457, 5.673, 10.092], [9.35, 4.784, 10.218], [7.828, 9.237, 7.521], [9.798, 9.678, 21.78], [0.727, 6.28, 14.407], [8.118, 8.365, 18.048], [0.411, 0.928, 21.501], [7.13, 7.927, 22.871], [5.978, 2.678, 23.311], [4.539, 2.676, 21.791], [3.17, 9.669, 23.253], [9.748, 9.692, 19.725], [0.726, 6.178, 23.316], [9.924, 2.711, 19.765], [5.979, 6.181, 23.311], [4.41, 3.492, 16.882], [2.049, 10.588, 19.097], [7.131, 4.428, 22.876], [3.169, 6.172, 23.264], [4.767, 9.644, 19.633], [0.412, 4.426, 21.504], [9.796, 2.678, 21.783], [3.613, 8.001, 18.899], [3.133, 0.926, 21.306], [5.659, 4.426, 21.495], [3.17, 2.668, 23.27], [2.74, 8.264, 15.417], [9.797, 6.178, 21.779], [8.194, 5.896, 15.536], [0.727, 2.675, 23.32], [3.94, 9.449, 17.252], [1.709, 7.763, 18.495], [3.096, 1.31, 16.836], [1.094, 2.528, 18.009], [3.868, 0.788, 18.701], [5.787, 1.978, 15.934], [6.454, 8.586, 15.716], [0.949, 4.401, 13.914], [5.66, 7.924, 21.485], [4.542, 6.174, 21.79], [3.136, 7.914, 21.305], [8.418, 2.682, 23.248], [10.234, 7.937, 18.784], [4.199, 6.828, 17.27], [4.327, 6.283, 19.697], [1.879, 7.923, 22.89], [1.877, 4.423, 22.896], [8.386, 4.428, 21.292], [2.256, 4.775, 18.111], [2.356, 3.211, 16.522], [8.386, 0.932, 21.291], [7.127, 0.928, 22.874], [10.165, 6.128, 19.632], [8.964, 4.131, 15.817], [8.418, 9.678, 23.241], [4.334, 4.541, 18.659], [4.358, 2.685, 19.543], [0.277, 0.885, 18.945], [3.134, 4.416, 21.312], [0.728, 9.676, 23.318], [4.543, 9.674, 21.782], [9.318, 4.328, 17.862], [1.879, 0.924, 22.892], [3.006, 5.076, 15.291], [0.414, 7.928, 21.496], [0.444, 4.304, 19.031], [5.979, 9.678, 23.304], [8.418, 6.182, 23.243], [8.462, 1.126, 18.445], [8.388, 7.926, 21.289], [7.368, 3.129, 16.526], [10.152, 7.266, 16.921], [5.657, 0.928, 21.489], [8.346, 7.792, 16.085], [2.923, 10.278, 15.47], [1.042, 10.504, 15.028], [4.736, 0.451, 14.915], [4.646, 8.05, 15.958], [7.159, 0.974, 14.794], [7.317, 10.111, 19.046], [6.036, 3.044, 12.37], [10.457, 10.156, 17.371], [9.024, 1.393, 13.363], [7.648, 3.255, 18.844], [7.702, 2.38, 12.24], [5.924, 4.878, 12.358], [5.878, 1.02, 17.846], [0.575, 4.252, 15.958], [9.15, 9.405, 15.182], [1.713, 6.588, 16.221], [4.716, 8.456, 13.947], [0.629, 1.162, 12.402], [3.799, 4.002, 14.029], [9.603, 3.643, 13.888], [6.334, 4.697, 18.612], [6.192, 9.911, 14.288], [2.33, 2.827, 14.494]]}, "run_times": ["melt and quench of 2 cells with the learned potential PET-MAD, 64 runs (166 atoms): 2,570 to 5,156 s each on 4 vCPUs (AMD EPYC, Intel Xeon).", "r²SCAN relaxation, 128 runs (166 atoms): 388 to 4,850 s each on 16 vCPUs (AMD EPYC, Intel Xeon).", "HSE06 single point, 4 runs (166 atoms): 879 to 1,239 s each on 16 vCPUs (AMD EPYC, Intel Xeon)."]}